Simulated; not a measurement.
{"reaction": "WOF4(PMe3) → WOF4 + PMe3", "what": "Loss of PMe3 from tetrafluorooxo(trimethylphosphine)tungsten as a neutral molecule, in the gas", "ligands": {"PMe3": "trimethylphosphine"}, "about": "Each species is calculated as one uncharged molecule in vacuum, in its lowest form found, whatever its form in a real solid, liquid or vapour. Molecules are chosen to fill series, and some have never been made.", "series": ["Loss of L from WOF4L as a neutral molecule, in the gas"], "method": {"program": "The DFT code, in Gaussian basis sets, with all electrons and scalar relativity (X2C).", "structures": "Shapes, conformers and spins were searched with the learned potential OrbMol-v2. The lowest few of each spin were then relaxed in PBE0-D3(BJ), which also gave the harmonic vibrations. That used x2c-TZVPPall on C and H, and the energies' basis on other atoms.", "energies": "Single points on those structures, each with a search for lower electronic states, in x2c-TZVPPall (quadruple zeta from K on) with added diffuse functions, and with no counterpoise correction. Open shells are unrestricted, and so is a singlet where that lowers it. Each species has the spin that is lowest in ωB97M-V, which is the main method. ωB97M(2) is a double hybrid.", "CCSD(T)": "On restricted Hartree–Fock orbitals, in x2c-TZVPPall, plus MP2's change on going to x2c-QZVPPall with added diffuse functions. Hf to Hg instead have cc-pwCVTZ-PP and cc-pwCVQZ-PP, with core potentials. The valence is correlated, with any shells just under it, and the rest is frozen. It isn't extrapolated to a complete basis.", "thermal_terms": "An ideal gas at 1 bar, of rigid rotors with PBE0-D3(BJ)'s unscaled harmonic vibrations. The entropy of modes under about 100 cm⁻¹ is damped by Grimme's formula. Only one conformer counts, so entropies and free energies of floppy molecules are rough. All the methods share these terms, and the spin–orbit shift.", "charges_and_bond_orders": "Intrinsic charges and spin populations come from the DFT code's own form of intrinsic atomic orbitals, and bond orders are Wiberg–Mayer indices in similar orbitals.", "spin_orbit_coupling": "Its shift is that of self-consistent two-component PBE0, in a triple-zeta basis with spin–orbit core potentials on heavy atoms. A light degenerate radical has its first-order lowering instead, and a free F, Cl or Br atom has its hydride's shift plus that lowering (an atom's from the DFT code's built-in PBE atom)."}, "check_against_measurements": "On 25 measured binding enthalpies of neutral ligands (mostly CO on transition metals, and amines and ethers on group 13), ωB97M-V is off by a mean of 13 kJ/mol (12%), and misses the marks that were set beforehand. Its changes between like molecules are 52% off, and 23 of the 27 clear ones have the right sign. The other methods' mean errors are PBE0-D3(BJ) 14% (a miss), r²SCAN-D4 17% (a miss), ωB97M(2) 27% (a miss), CCSD(T) 9.9% on 18. CCSD(T)'s leaves out 2 cases with a free Cu atom or opposed spins, withheld by a rule made after this check showed that such values can be far off.", "check_of_the_search": "Of 139 random reactions that were searched again, with 2.5 times the effort and other random starts, 0 of 263 species and 2 of 32 saddles came out over 4 kJ/mol lower. The largest fall in a barrier was 41 kJ/mol (13%). The reaction enthalpies moved by a mean of 0.1 kJ/mol (0.04%). That leaves out 1 whose repeat hadn't ended.", "products_less_reactants": {"enthalpy_at_298_K_kJ_per_mol": {"ωB97M-V": 91.1, "PBE0-D3(BJ)": 96.1, "r²SCAN-D4": 92.6, "ωB97M(2)": 97.4, "CCSD(T)": 95.0}, "agreement": "The 5 values agree on its sign. They span 6 kJ/mol, or 7% of ωB97M-V's.", "its_parts_kJ_per_mol": {"ωB97M-V electronic energy": 97.6, "spin–orbit shift": -0.4, "PBE0-D3(BJ) zero-point energy": -3.9, "heating to 298 K": -2.2}, "PBE0-D3(BJ)_entropy_at_298_K_J_per_mol_K": 142, "ωB97M-V_Gibbs_energy_at_1_bar_kJ_per_mol": {"298 K": 49, "500 K": 18, "700 K": -12}, "D3(BJ)_dispersion's_part_of_PBE0's_value_kJ_per_mol": 18.2}, "the_broken_bond_in_PBE0-D3(BJ)": {"ligand": "PMe3", "distances_Å": {"W–P": 2.813}, "bond_order": 0.3, "relaxed_force_constant_N_per_m": 69, "ligand's_intrinsic_charge_e": 0.23, "ligand's_Bader_charge_e": 0.19, "electronic_energy_to_part_the_unrelaxed_fragments_kJ_per_mol": 130, "their_relaxation_afterwards_kJ_per_mol": {"the rest": -19, "the ligand": -9}}, "ceilings_on_the_rate": {"method": "A rough ceiling, as no path was searched: the equilibrium constant, times the rate at which the two products would rejoin if every collision of hard spheres 5 Å across did so, and at most kT/h. A barrier to rejoining, a change of spin or the need to line up makes the real rate lower, perhaps by powers of ten. It's the forward rate alone, in the high-pressure limit, so a small molecule at a reactor's pressure can be far slower, and a surface far faster. The rates aren't checked against measurements, and an error of 10 kJ/mol changes one 8-fold at 300 °C. The methods share their entropies, whose error can be tenfold too, and isn't in the spread.", "200 °C": {"log10_of_the_rate_per_s": {"ωB97M-V": 7.3, "PBE0-D3(BJ)": 6.7, "r²SCAN-D4": 7.1, "ωB97M(2)": 6.6, "CCSD(T)": 6.8}, "spread_across_methods_in_powers_of_ten": 0.7, "in_ωB97M-V": {"set_by": "the products' parting", "ΔH_kJ_per_mol": 88, "log10_of_the_prefactor_of_exp(−ΔH/RT)_per_s": 17.0}}, "300 °C": {"log10_of_the_rate_per_s": {"ωB97M-V": 9.0, "PBE0-D3(BJ)": 8.6, "r²SCAN-D4": 8.9, "ωB97M(2)": 8.5, "CCSD(T)": 8.7}, "spread_across_methods_in_powers_of_ten": 0.6, "in_ωB97M-V": {"set_by": "the products' parting", "ΔH_kJ_per_mol": 87, "log10_of_the_prefactor_of_exp(−ΔH/RT)_per_s": 16.9}}, "400 °C": {"log10_of_the_rate_per_s": {"ωB97M-V": 10.3, "PBE0-D3(BJ)": 9.9, "r²SCAN-D4": 10.1, "ωB97M(2)": 9.8, "CCSD(T)": 10.0}, "spread_across_methods_in_powers_of_ten": 0.5, "in_ωB97M-V": {"set_by": "the products' parting", "ΔH_kJ_per_mol": 85, "log10_of_the_prefactor_of_exp(−ΔH/RT)_per_s": 16.8}}}, "species": [{"species": "WOF4(PMe3)", "name": "tetrafluorooxo(trimethylphosphine)tungsten", "formula": "C3H9F4OPW", "spin": "singlet", "starts_relaxed": {"by the learned potential": 40, "by DFT, until clearly higher": 2}, "in_PBE0-D3(BJ)": {"bonds_to_the_centre": [{"ligand": "O", "count": 1, "distances_Å": {"W–O": 1.681}, "bond_order": 1.89, "relaxed_force_constant_N_per_m": 952, "ligand's_intrinsic_charge_e": -0.5}, {"ligand": "F", "count": 4, "distances_Å": {"W–F": 1.862}, "bond_order": 0.73, "relaxed_force_constant_N_per_m": 430, "ligand's_intrinsic_charge_e": -0.48}, {"ligand": "PMe3", "count": 1, "distances_Å": {"W–P": 2.813}, "bond_order": 0.3, "relaxed_force_constant_N_per_m": 69, "ligand's_intrinsic_charge_e": 0.23}], "angles_degrees": {"F–W–F": [88, 159], "F–W–O": [100, 101], "F–W–P": [78, 80, 81], "O–W–P": [178]}, "centre's_charge_e": {"intrinsic": 2.18, "Bader": 3.25}, "dipole_moment_D": 5.94, "highest_filled_level_eV": -7.72, "orbital_gap_eV": 4.82, "zero_point_energy_kJ_per_mol": 333.3, "entropy_at_298_K_J_per_mol_K": 514, "strongest_harmonic_infrared_bands_[cm⁻¹,km/mol]": [[272, 44], [659, 385], [965, 55], [978, 117], [1062, 254]], "atoms_Å": "W 0.000 0.000 0.000; O 1.312 0.731 -0.755; F -1.360 1.178 -0.477; F 0.053 0.834 1.662; F -0.581 -1.129 -1.365; F 0.840 -1.468 0.779; C -3.766 -1.010 0.295; P -2.209 -1.265 1.197; C -2.046 -3.072 1.293; C -2.591 -0.759 2.899; H -4.597 -1.534 0.770; H -3.983 0.058 0.254; H -3.646 -1.369 -0.727; H -2.930 -3.533 1.737; H -1.896 -3.468 0.288; H -1.167 -3.320 1.888; H -2.784 0.313 2.919; H -3.458 -1.292 3.293; H -1.726 -0.956 3.533"}}, {"species": "WOF4", "name": "tetrafluorooxotungsten", "formula": "F4OW", "spin": "singlet", "starts_relaxed": {"by the learned potential": 16, "by DFT, until clearly higher": 3}, "in_PBE0-D3(BJ)": {"bonds_to_the_centre": [{"ligand": "O", "count": 1, "distances_Å": {"W–O": 1.666}, "bond_order": 1.96, "relaxed_force_constant_N_per_m": 1038, "ligand's_intrinsic_charge_e": -0.49}, {"ligand": "F", "count": 4, "distances_Å": {"W–F": 1.843}, "bond_order": 0.77, "relaxed_force_constant_N_per_m": 486, "ligand's_intrinsic_charge_e": -0.45}], "angles_degrees": {"F–W–F": [86, 149], "F–W–O": [105]}, "centre's_charge_e": {"intrinsic": 2.3, "Bader": 3.28}, "dipole_moment_D": 0.4, "highest_filled_level_eV": -11.69, "orbital_gap_eV": 7.7, "zero_point_energy_kJ_per_mol": 34.0, "entropy_at_298_K_J_per_mol_K": 340, "strongest_harmonic_infrared_bands_[cm⁻¹,km/mol]": [[239, 43], [302, 13], [705, 451], [744, 46], [1106, 109]], "atoms_Å": "W 0.000 0.000 0.000; O -1.034 -1.286 0.222; F -0.773 1.410 0.900; F 1.381 -0.655 -1.030; F -0.579 0.834 -1.538; F 1.187 -0.078 1.408"}}, {"species": "PMe3", "name": "trimethylphosphine", "formula": "C3H9P", "smiles": "CP(C)C", "spin": "singlet"}], "run_times": ["search over shapes, conformers and spins, with the learned potential OrbMol-v2, 3 runs (6 to 19 atoms): 17 to 121 s each on 4 vCPUs (AMD EPYC).", "PBE0-D3(BJ) relaxations and vibrations, in the DFT code (19 atoms): 586 s on 8 vCPUs (AMD EPYC).", "single points in four functionals, with PBE0's charges and bond orders, in the DFT code (19 atoms): 222 s on 8 vCPUs (AMD EPYC).", "PBE0-D3(BJ) relaxations and vibrations, in the DFT code, 2 runs (6 to 13 atoms): 23 to 369 s each on 4 vCPUs (AMD EPYC).", "single points in four functionals, with PBE0's charges and bond orders, in the DFT code, 2 runs (6 to 13 atoms): 45 to 56 s each on 4 vCPUs (AMD EPYC).", "PBE0 single points without and with spin–orbit coupling, in the DFT code (19 atoms): 27 s on 8 vCPUs (AMD EPYC).", "CCSD(T) in a triple-zeta basis, and MP2 in a quadruple-zeta one, in the DFT code (19 atoms): 32 s on one H200.", "PBE0 single points without and with spin–orbit coupling, in the DFT code, 2 runs (6 to 13 atoms): 5 to 8 s each on 4 vCPUs (AMD EPYC).", "CCSD(T) in a triple-zeta basis, and MP2 in a quadruple-zeta one, in the DFT code, 2 runs (6 to 13 atoms): 18 to 30 s each on 16 vCPUs (AMD EPYC).", "PBE0-D3(BJ) single points of the two unrelaxed fragments, in the DFT code (6 atoms): 17 s on 8 vCPUs (AMD EPYC)."]}